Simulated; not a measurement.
{"formula": "C12H8CoN10", "space_group": "C2/m", "property": "effective masses", "method": {"name": "r²SCAN+rVV10 without spin–orbit coupling or phonons, as the bare bands' conductivity masses, averaged over each edge's carriers at 300 K", "program": "The DFT code and BoltzTraP2 26.3.1", "known_error": "We have no test on magnets or on bands as narrow as its electrons' and holes', whose masses depend strongly on the functional, and whose real carriers often hop as small polarons."}, "notes": ["A carrier's mass is the harmonic mean over directions.", "The distance to the next band is the least at one k-point, among the states within 0.1 eV of the edge.", "A density-of-states mass is that of one band with both spins which would hold as many carriers.", "The moments are held in their order, which a real crystal may have lost at 300 K. Another order, even of nearly the same energy, can halve or double a heavy mass.", "Values are capped at 50 mₑ. A heavier mass is only rough, and the interpolation's noise can make it far too light.", "Coordinates of k are in the reciprocal axes of the conventional cell.", "The remaining notes are on the crystal's structure and ground state.", "Without a U, the gap in r²SCAN+rVV10 of a compound with moments on an open d shell can be several times too narrow.", "r²SCAN+rVV10 can choose the wrong magnetic order, or give one to a crystal that really has none."], "caution": "Some of these results are doubtful; see the notes after them.", "structure": {"cell": {"a": 16.27, "b": 7.301, "c": 6.175, "beta": 106.2}, "sites": [["Co", "2a", 0, 0, 0], ["C", "4i", 0.1244, 0, 0.7566], ["C", "4i", 0.2054, 0, 0.7232], ["C", "4i", 0.2576, 0, 0.1212], ["C", "4i", 0.2747, 0, 0.9126], ["C", "8j", 0.0546, 0.3459, 0.3106], ["N", "4i", 0.1131, 0, 0.9631], ["N", "4i", 0.179, 0, 0.146], ["N", "4i", 0.4162, 0, 0.5935], ["N", "8j", 0.0332, 0.201, 0.2366], ["H", "4i", 0.0671, 0, 0.6174], ["H", "4i", 0.2106, 0, 0.5519], ["H", "4i", 0.3087, 0, 0.2777], ["H", "4i", 0.34, 0, 0.9028]], "relaxed_in": "r²SCAN+rVV10", "starting_structure": "a measured one from the Crystallography Open Database"}, "values": {"electron_mass_mₑ": 8.8, "electron_masses_by_direction_mₑ": {"at 16° from [10−1]": 5.0, "at 34° from the normal to the ab plane": 8.8, "along b": 34}, "electron_density_of_states_mass_mₑ": 6.9, "effective_density_of_conduction_states_at_300_K_per_cm3": 4.6e+20, "conduction_bottom_at": "Γ", "distance_to_the_next_conduction_band_of_its_spin_eV": 0.0, "distance_to_the_conduction_bottom_of_the_other_spin_eV": 0.03, "hole_mass_mₑ": "over 50", "hole_masses_by_direction_mₑ": {"along c": "over 50", "along b": "over 50", "normal to the bc plane": "over 50"}, "hole_density_of_states_mass_mₑ": 16, "effective_density_of_valence_states_at_300_K_per_cm3": 1.5e+21, "valence_top_at": "zone-boundary point k = (0.5, 0.5, 0)", "distance_to_the_next_valence_band_of_its_spin_eV": 0.47, "distance_to_the_valence_top_of_the_other_spin_eV": 0.31}, "ground_state": {"method": "r²SCAN+rVV10", "program": "dft", "energy_above_hull_meV_per_atom": 331, "magnetic_order": "ferromagnetic"}, "notes_on_the_results": {"notes": ["Holes, whose edge lies at the zone-boundary point k = (0.5, 0.5, 0): 70 mₑ along c, 150 along b and 39000 normal to the bc plane, with a harmonic mean of 140. Their density-of-states mass, that of one band with both spins which would hold as many carriers as all their valleys do, is 15.6 mₑ. At the edge's own wavevector, the next band of its spin lies 0.78 eV lower. Among the states within 0.1 eV of the edge, that vertical distance falls to about 0.47 eV. The other spin's edge lies about 0.31 eV lower.", "The gap of these bands, 1.36 eV, is well under HSE06's, 3.04, but HSE06 can overstate the gaps of such compounds, so either may be the nearer.", "The remaining notes are on the crystal's structure and ground state.", "Its volume ends 7% smaller than in the measured structure from which it began. The calculation leaves out thermal and zero-point expansion.", "An atom of Co has a shortest bond of 1.92 Å, against 2.11 in the starting structure. So it may have ended in a lower spin state than the real crystal's, and then the structure, moments and gap aren't the real one's."]}, "run_times": {"this_property": ["r²SCAN+rVV10 single point with band energies, 5 runs (31 atoms, 120 k-points, spin-polarised): from 17 s (bands at 1 k-point) to 51 s (bands at 320 k-points) on 16 vCPUs (AMD EPYC), summing to 3.0 min.", "BoltzTraP2, band interpolation and Boltzmann transport (31 atoms, 8 bands, 287 irreducible k-points): 8 s on 4 vCPUs (AMD EPYC).", "Together these used 49 vCPU-minutes."]}}